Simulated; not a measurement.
{"formula": "Nb2NiRuSn2", "space_group": "I-42d", "property": "point defect", "of": {"defect": "Sb on Sn's site"}, "method": {"name": "HSE06 supercell at one k-point, with the atoms held where r²SCAN left them after a search in PBEsol, and corrected for its size", "program": "VASP 6.6.1, with our DFT code for the band gap and the permittivities, and pydefect 0.10.1 for the correction"}, "notes": ["Charges from +1 to −1 were calculated, in a supercell of 60 atoms whose images lie 11.4 Å apart. There, at one mean-value k-point, away from Γ, VASP relaxed ten defect structures with PBEsol, and then, with r²SCAN, the best at each charge that the defect held. A relaxation stops, often at its first step in the second functional, once it is predicted to gain under 4 meV more in the first or 8 meV in the second, and that gain is counted. One that runs out of steps may have up to 50 meV left. The size correction (after Kumagai and Oba) uses a static permittivity of 35 to 36 by axis.", "Only the nearest neighbours are listed, so longer bonds may be left out.", "A shallow level's depth isn't the hybrid's own, since the model takes its mass and permittivity from the study in r²SCAN.", "The remaining notes are on the crystal's structure and ground state.", "In an intermetallic compound, boride, carbide or silicide of a transition metal, the gap in r²SCAN can be too wide as well as too narrow."], "caution": "Some of these results are doubtful; see the notes after them.", "values": {"host_band_gap_eV": 0.57, "stable_charges": [1, 0], "further_charges_may_be_stable": true, "transition_levels": [{"charges": "+1/0", "above_valence_band_eV": 0.57, "below_conduction_band_eV": 0.0, "kind": "shallow donor"}]}, "structure": {"cell": {"a": 6.085, "c": 12.134}, "sites": [["Nb", "8d", 0.2532, 0.25, 0.125], ["Ni", "4a", 0, 0, 0], ["Ru", "4b", 0, 0, 0.5], ["Sn", "8d", 0.7626, 0.25, 0.125]], "relaxed_in": "r²SCAN", "starting_structure": "a calculated one from the Open Quantum Materials Database"}, "ground_state": {"method": "r²SCAN", "program": "our DFT code", "energy_above_hull_meV_per_atom": 0, "magnetic_order": "none"}, "notes_on_the_results": {"notes": ["VASP then ran HSE06 on two of the defect's structures and on the perfect cell, with the atoms held. Those are the states that were stable in r²SCAN or might become so, and the hybrid hasn't tested any other charge. The valence-band top is the perfect cell's highest level, moved by r²SCAN's step from its k-point to the true top, and the gap of 0.6 eV is HSE06's by our DFT code. These values leave out spin–orbit coupling, which hardly changes the ground state's gap.", "As the Fermi level rises through the gap, the defect's charge goes from +1 to 0. (+1/0) is shallow: no deeper state of its electron was found, and a hydrogen-like model with a calculated band mass of 0.73 free-electron masses binds it by under 0.01 eV. No negative state was found to be stable in the gap.", "Counting from the valence-band top, the study from r²SCAN's energies, in the same gap, has (+1/0) shallow, under 0.01 eV from the conduction-band bottom by a hydrogen-like model.", "At a charge of +1, it has 2 Ni at 2.56 Å, 2 Ru at 2.65 Å and 6 Nb at 2.99 to 3.12 Å, where Sn had 2 Ni at 2.59 Å, 2 Ru at 2.68 Å and 6 Nb at 2.99 to 3.10 Å.", "In HSE06 some of the charge is in a band at a charge of 0, so that state is left out.", "This method can miss carriers that trap themselves on low-spin Co in its oxides, so it may miss one on Ni and Ru here, and a shallow level may in truth be deep. At a charge of −1 the extra electrons spread widely from each of the search's usual starting structures that settled in PBEsol, whose conduction band lies too low. So four distorted starting structures were relaxed again at a k-point where that band lies 0.37 eV higher. None gave a settled structure with those electrons localised in the gap. A DX centre isn't ruled out.", "These further numbers aren't settled. A state at a charge of 0 isn't counted, since some of the charge is in a band. If it is counted, then by HSE06's own states, at +1 and 0, (+1/0) lies 0.06 eV below the conduction-band bottom. The energy of so spread an electron depends on the cell. At its one k-point, the perfect crystal's lowest empty level lies 0.15 eV above the conduction-band bottom, and the electron gains up to 0.12 eV by exchange with itself."], "on_the_method": {"known_error": "Twenty donors' levels were 0.13 eV from measured ones on average, but the eight deeper than 0.1 eV were 0.3 off and the worst 1.2."}}, "run_times": {"this_property": ["Our DFT code, r²SCAN single point (12 atoms, 75 k-points): 10 s on 4 vCPUs (AMD EPYC).", "Our DFT code, HSE06 single point with band energies (12 atoms, 75 k-points, bands at 5 k-points): 2.4 min on 16 vCPUs (AMD EPYC).", "Our DFT code, r²SCAN single point with band energies (12 atoms, 75 k-points, bands at 4 k-points): 8 s on 4 vCPUs (AMD EPYC).", "Our DFT code, r²SCAN DFPT Γ-point phonons, permittivity and Born charges with their ground state (12 atoms, 200 k-points, further k-points of its own for the field's response): 2.6 min on 16 vCPUs (AMD EPYC).", "pydefect, finite-size charge corrections, 10 runs: 2 to 3 s each on 4 vCPUs (AMD EPYC), summing to 21 s.", "Its runs, timed or not, include those on the perfect crystal, and the semilocal search for the defect's structures."]}}